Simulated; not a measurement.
{"formula": "MgAl2O4", "space_group": "Cm", "property": "Bader charges", "method": {"name": "r²SCAN, with Bader's analysis of the density", "program": "our DFT code", "known_error": "In our tests on over 100 crystals, our DFT code's and VASP's mean charges of an element differed by 0.01 e in the median, and by about 0.3 e at most, in perchlorates, where our DFT code's match a calculation with all the electrons."}, "notes": ["A Bader charge is not an oxidation state: in a salt it's usually smaller, and in an alloy it also counts how the atoms share the space.", "Our own script averages the atoms' charges, and gives any maximum of the density on a bond between two like atoms of a non-metal or metalloid to those atoms.", "The remaining notes are on the crystal's structure and ground state.", "The gap in r²SCAN is typically 20 to 30% too narrow, by our tests."], "structure": {"cell": {"a": 9.89, "b": 5.697, "c": 19, "beta": 100.12}, "sites": [["Mg", "2a", 0, 0, 0], ["Mg", "2a", 0.0294, 0, 0.5908], ["Mg", "2a", 0.2172, 0, 0.1574], ["Mg", "2a", 0.2772, 0, 0.3383], ["Mg", "2a", 0.3737, 0, 0.6228], ["Mg", "2a", 0.4706, 0, 0.9031], ["Mg", "2a", 0.6214, 0, 0.3713], ["Mg", "2a", 0.7809, 0, 0.8475], ["Al", "2a", 0.1256, 0, 0.8758], ["Al", "2a", 0.2474, 0, 0.7497], ["Al", "2a", 0.4938, 0, 0.499], ["Al", "2a", 0.5237, 0, 0.093], ["Al", "2a", 0.7183, 0, 0.6567], ["Al", "2a", 0.7457, 0, 0.2491], ["Al", "2a", 0.8717, 0, 0.1269], ["Al", "2a", 0.968, 0, 0.4097], ["Al", "4b", 0.2463, 0.2453, 0.999], ["Al", "4b", 0.2504, 0.2436, 0.499], ["Al", "4b", 0.4972, 0.249, 0.2489], ["Al", "4b", 0.5012, 0.2541, 0.75], ["O", "2a", 0.0404, 0, 0.1913], ["O", "2a", 0.0646, 0, 0.696], ["O", "2a", 0.1922, 0, 0.0539], ["O", "2a", 0.1968, 0, 0.5531], ["O", "2a", 0.2998, 0, 0.9404], ["O", "2a", 0.3126, 0, 0.443], ["O", "2a", 0.4326, 0, 0.797], ["O", "2a", 0.4448, 0, 0.3005], ["O", "2a", 0.56, 0, 0.6913], ["O", "2a", 0.5597, 0, 0.1885], ["O", "2a", 0.6845, 0, 0.557], ["O", "2a", 0.6903, 0, 0.0632], ["O", "2a", 0.805, 0, 0.4417], ["O", "2a", 0.8064, 0, 0.9516], ["O", "2a", 0.9349, 0, 0.3117], ["O", "2a", 0.9539, 0, 0.809], ["O", "4b", 0.0657, 0.2606, 0.4418], ["O", "4b", 0.0776, 0.2301, 0.9368], ["O", "4b", 0.1737, 0.2706, 0.3005], ["O", "4b", 0.1779, 0.222, 0.8082], ["O", "4b", 0.3152, 0.2449, 0.6912], ["O", "4b", 0.3208, 0.2816, 0.1922], ["O", "4b", 0.4244, 0.259, 0.0657], ["O", "4b", 0.4264, 0.23, 0.553]], "relaxed_in": "r²SCAN", "starting_structure": "a calculated one from the Materials Project"}, "values": {"mean_charges_e": {"Mg": 1.75, "Al": 2.58, "O": -1.73}, "mean_basin_volumes_Å3": {"Mg": 4.7, "Al": 3.3, "O": 13.6}}, "ground_state": {"method": "r²SCAN", "program": "our DFT code", "energy_above_hull_meV_per_atom": 25, "magnetic_order": "none"}, "notes_on_the_results": {"notes": ["The remaining notes are on the crystal's structure and ground state.", "The crystal lies 25 meV per atom above another structure of this formula, a measured one (COD 9005807) in space group Fd-3m."]}, "run_times": {"this_property": ["Our DFT code, r²SCAN single point with Bader charges (56 atoms, 80 k-points): 26 s on 16 vCPUs (AMD EPYC)."]}}